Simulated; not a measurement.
{"formula": "NaTl2Cu2F7", "space_group": "I4/mmm", "property": "band gap", "method": {"name": "HSE06, without phonons or spin–orbit coupling", "program": "dft", "known_error": "In our tests on 44 magnetic insulators of 3d metals, HSE06 missed the measured gap, mostly an edge of absorption, by 0.7 eV on average, and was usually too wide."}, "notes": ["Whether the gap is direct is judged in the zone of the magnetic cell, which is twice as large as the crystal's primitive cell and folds its bands.", "Spin–orbit coupling, which is left out, may narrow this gap.", "In our tests on 202 insulators with thallium, it took 0.15 eV off the gap in the median, and up to 1.0.", "Excitations within a partly filled d shell can absorb light far below this gap.", "HSE06 with spin–orbit coupling isn't set up here for magnets.", "The remaining notes are on the crystal's structure and ground state.", "Without a U, r²SCAN can turn an insulating oxide or halide with moments into a metal.", "r²SCAN can give a metal moments that are too large, or that the real one lacks, and can choose the wrong order."], "caution": "The crystal's structure or ground state is in some doubt; see the notes after the results.", "values": {"band_gap_eV": 2.6, "gap_type": "indirect", "least_direct_gap_eV": 3.71, "band_gap_with_spin_orbit_eV": null, "sizes_of_the_largest_moments_within_atomic_spheres_μB": {"Cu": 0.83}}, "structure": {"cell": {"a": 4.079, "c": 21.278}, "sites": [["Na", "2a", 0, 0, 0], ["Tl", "4e", 0, 0, 0.1806], ["Cu", "4e", 0, 0, 0.4106], ["F", "2b", 0, 0, 0.5], ["F", "4e", 0, 0, 0.3206], ["F", "8g", 0, 0.5, 0.0853]], "relaxed_in": "r²SCAN", "starting_structure": "a calculated one from the Alexandria database"}, "ground_state": {"method": "r²SCAN", "program": "dft", "energy_above_hull_meV_per_atom": 51, "band_gap_eV": 0.0, "band_gap_with_spin_orbit_eV": 0.0, "magnetic_order": "antiferromagnetic"}, "notes_on_the_results": {"notes": ["The structure was relaxed as a metal's, since r²SCAN leaves it no gap.", "The remaining notes are on the crystal's structure and ground state.", "The Cu ions lie on a symmetry axis and, by a rough count from the net moment, may have their d level partly filled, and no run started from a Jahn–Teller distortion that alternates from ion to ion. So r²SCAN could have missed a gap that needs such a distortion, or an order of the orbitals or charges."]}, "run_times": {"this_property": ["HSE06 single point with band energies (24 atoms, 50 k-points, bands at 2 k-points, spin-polarised): 2.0 min on 16 vCPUs (Intel Xeon)."]}}